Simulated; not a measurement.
{"formula": "IrPt3Sb8", "space_group": "R-3", "property": "optical response and colour of a metal", "method": {"name": "r²SCAN", "program": "dft", "known_error": "In our tests on 21 metals, its reflectance near 633 nm missed the measured one by 4 percentage points in the median, but by 19 to 28 in copper, TiN and AuAl₂, and in an earlier test by 38 in VN."}, "notes": ["The spectrum is that of independent particles, without local fields or spin–orbit coupling. The free electrons' damping isn't calculated, but taken as 0.1 eV. The transitions between bands are smeared by 0.1 eV, and their lifetimes, which would smooth peaks and dips, are left out.", "A reflectance is a flat surface's at normal incidence, and the colour is that of its mirror reflection in daylight. They and ε are means over polarisations. The film is free-standing and has that mean ε, and the sunlight is AM1.5G. The sphere is far smaller than the wavelength, and a value for a range is a mean over photon energy.", "The lowest plasmon is taken as the first energy at which ε₁ rises through zero with an ε₂ under 2, or under 5 if that zero is sharp. The strongest peak of energy loss can lie far higher. Over 8 eV ε₁ often grazes zero, so the plasmon can be many eV wide, and another zero could have counted. Its energy hasn't been tested against measurement."], "structure": {"cell": {"a": 9.166, "c": 11.264}, "sites": [["Ir", "3a", 0, 0, 0], ["Pt", "9e", 0.5, 0, 0], ["Sb", "6c", 0, 0, 0.3753], ["Sb", "18f", 0.0006, 0.2463, 0.8763]], "relaxed_in": "r²SCAN", "starting_structure": "a guess, made by putting other elements into another crystal's structure, and relaxing or resizing it with learned potentials"}, "values": {"unscreened_plasma_energy_of_free_electrons_eV": 3.13, "polarisation_of_plasmon_and_onset": "none, as they are those of the mean ε", "lowest_plasmon_eV": 17.58, "interband_onset_eV": null, "reflectance_percent": {"450 nm": 57, "550 nm": 56, "633 nm": 53, "650 nm": 53}, "permittivity_at_633_nm": {"ε1": 20, "ε2": 26}, "interband_ε2": {"0.5 eV": 26, "0.75 eV": 6.8, "1 eV": 7.4, "1.25 eV": 13, "1.5 eV": 15, "2 eV": 26, "3 eV": 23, "5 eV": 9.3}, "colour_CIELAB": {"L*": 79, "a*": -2, "b*": -2, "C*": 2}, "sunlight_absorbed_by_an_opaque_piece_percent": 49, "daylight_through_a_10_nm_film_percent": 14, "width_of_hyperbolic_range_eV": 0.0, "absorption_of_a_small_sphere_in_water_um2_per_um3": {"400 to 700 nm": 8.2, "700 to 1350 nm": 2.6}, "mean_interband_ε2_from_800_to_2500_nm": 12}, "ground_state": {"method": "r²SCAN", "program": "dft", "energy_above_hull_meV_per_atom": 20, "magnetic_order": "none"}, "notes_on_the_results": {"notes": ["The mean ε₁ first rises through zero at 0.77 eV, but with an ε₂ of 8.5 that is too damped to count as a plasmon. The lowest zero that is sharp, or has little loss, is the plasmon at 17.58 eV.", "Up to 8 eV, the mean ε₂ of the transitions between bands has a local peak of 32 at 2.4 eV. It is already over 1 at 0.3 eV, the lowest energy that is looked at, so no onset is given. A clear window, in which it stays under 1 just above the plasmon, is looked for only where the plasmon lies under 5 eV.", "Between 0.5 and 5 eV, a small sphere of it in water absorbs with its most prominent peak at 0.76 eV, where its cross-section for each volume is 8.5 μm² per μm³ and ε is −0.93 + 8.6i for the polarisation that absorbs most. By 5 eV that cross-section has risen further, to 57. The sphere's plasmon needs ε₁ near −3.5 and a small ε₂.", "From 4.03 eV to 4.12 eV, ε₁ is negative for one polarisation and positive for another. But to count as hyperbolic it has to be larger in size than ε₂ in both, and no such range is 0.05 eV wide. Within that stretch it comes nearest at 4.08 eV, where ε is −0.95 + 14i across c and 0.20 + 15i along c."]}, "run_times": {"this_property": ["r²SCAN single point with independent-particle optics (12 atoms, 250 k-points, 193 bands, k·p interpolation between the k-points): 2.4 min on 4 vCPUs (AMD EPYC)."]}}